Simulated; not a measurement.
{"formula": "TlAlSi3O8", "space_group": "P-1", "property": "electric field gradients and quadrupole couplings", "method": {"name": "r²SCAN", "program": "dft", "known_error": "In our tests on 74 crystals, 83 quadrupole couplings of various elements lay typically 10% from the measured ones, and within 25% four times in five, though small ones can be far off."}, "notes": ["The gradients are for atoms at rest. Vzz is the tensor's principal value of largest size. A coupling is the size of eQVzz/h, for the isotope's tabulated quadrupole moment Q (Stone, IAEA, INDC(NDS)-0833, 2021). A site's number counts its element's sites in the structure's order.", "Spin–orbit coupling is left out, which can move the gradients at and beside Tl. In our tests it moved some heavy elements' by next to nothing, and Bi's in Bi₂Se₃ by over half.", "We haven't compared a gradient at Tl with measurement, so the known error doesn't cover it.", "The remaining notes are on the crystal's structure and ground state.", "The gap in r²SCAN is typically 20 to 30% too narrow, by our tests.", "With spin–orbit coupling a gap in r²SCAN is usually too narrow, so it needn't be nearer the real one than the gap without."], "caution": "Some of these results are doubtful; see the notes after them.", "structure": {"cell": {"a": 7.272, "b": 7.721, "c": 8.013, "alpha": 111.27, "beta": 105.28, "gamma": 104.3}, "sites": [["Tl", "2i", 0.1517, 0.2991, 0.2782], ["Al", "2i", 0.2147, 0.8177, 0.2005], ["Si", "2i", 0.2326, 0.1952, 0.8231], ["Si", "2i", 0.3337, 0.6009, 0.8433], ["Si", "2i", 0.3463, 0.8337, 0.6007], ["O", "2i", 0.0199, 0.1495, 0.8526], ["O", "2i", 0.2104, 0.6614, 0.9779], ["O", "2i", 0.2341, 0.9888, 0.6737], ["O", "2i", 0.2543, 0.7216, 0.3671], ["O", "2i", 0.2717, 0.3582, 0.7393], ["O", "2i", 0.2756, 0.6569, 0.6648], ["O", "2i", 0.4081, 0.0549, 0.2996], ["O", "2i", 0.4174, 0.2883, 0.0364]], "relaxed_in": "r²SCAN", "starting_structure": "a calculated one from the Materials Project"}, "values": {"sites": {"Tl": {"Vzz_1e21_V_per_m2": -6.64, "asymmetry": 0.87}, "Al": {"Vzz_1e21_V_per_m2": -0.74, "asymmetry": 0.66, "Vzz_axis": "at 27° to its shortest bond (to O)", "isotope": "27Al", "quadrupole_coupling_size_MHz": 2.62, "highest_NQR_line_MHz": 0.733}, "Si1": {"Vzz_1e21_V_per_m2": 1.72, "asymmetry": 0.97}, "Si2": {"Vzz_1e21_V_per_m2": -1.63, "asymmetry": 0.53}, "Si3": {"Vzz_1e21_V_per_m2": -2.54, "asymmetry": 0.76}, "O1": {"Vzz_1e21_V_per_m2": 6.06, "asymmetry": 0.28, "isotope": "17O", "quadrupole_coupling_size_MHz": 3.75, "highest_NQR_line_MHz": 1.11}, "O2": {"Vzz_1e21_V_per_m2": 6.32, "asymmetry": 0.19, "isotope": "17O", "quadrupole_coupling_size_MHz": 3.91, "highest_NQR_line_MHz": 1.17}, "O3": {"Vzz_1e21_V_per_m2": 9.08, "asymmetry": 0.06, "isotope": "17O", "quadrupole_coupling_size_MHz": 5.62, "highest_NQR_line_MHz": 1.68}, "O4": {"Vzz_1e21_V_per_m2": 5.84, "asymmetry": 0.51, "isotope": "17O", "quadrupole_coupling_size_MHz": 3.61, "highest_NQR_line_MHz": 1.04}, "O5": {"Vzz_1e21_V_per_m2": 8.07, "asymmetry": 0.4, "isotope": "17O", "quadrupole_coupling_size_MHz": 5.0, "highest_NQR_line_MHz": 1.46}, "O6": {"Vzz_1e21_V_per_m2": 8.36, "asymmetry": 0.15, "isotope": "17O", "quadrupole_coupling_size_MHz": 5.18, "highest_NQR_line_MHz": 1.55}, "O7": {"Vzz_1e21_V_per_m2": 6.15, "asymmetry": 0.36, "isotope": "17O", "quadrupole_coupling_size_MHz": 3.81, "highest_NQR_line_MHz": 1.11}, "O8": {"Vzz_1e21_V_per_m2": 8.57, "asymmetry": 0.23, "isotope": "17O", "quadrupole_coupling_size_MHz": 5.31, "highest_NQR_line_MHz": 1.58}}}, "ground_state": {"method": "r²SCAN", "program": "dft", "energy_above_hull_meV_per_atom": 0, "magnetic_order": "none"}, "notes_on_the_results": {"notes": ["By Löwdin's projections, Al's p orbital along the axis of Vzz holds 0.39 electrons, and the two across it 0.38 each on average. These counts move charge from anions to cations, so they compare only between sites with like neighbours, and to about 0.03 electron. In our tests an imbalance of under 0.2 electron followed the gradient poorly.", "Where the asymmetry is near 1, Vzz's sign and axis say little."]}, "run_times": {"this_property": ["r²SCAN single point with electric field gradients (26 atoms, 120 k-points): 24 s on 16 vCPUs (Intel Xeon).", "r²SCAN single point (26 atoms, 120 k-points): 47 s on 16 vCPUs (Intel Xeon).", "Together these used 19 vCPU-minutes."]}}